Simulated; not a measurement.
{"formula": "Na2FeCl2F4", "space_group": "C2/m", "property": "relaxed structure and formation energy", "method": {"name": "r²SCAN+U (U = 2.5 eV on Fe)", "program": "dft", "known_error": "On oxides and halides with a U in our tests, it missed measured formation enthalpies by 0.03 eV per atom and volumes by 1% on average. Its competing phases and elements may have used any of our builds. Put on one zero, their energies agreed within 0.13 meV per atom in nine of ten, but about one magnetic run in fifty ended in another state."}, "notes": ["A learned potential took the relaxation's first steps, and DFT finished it. No distortion of lower symmetry was looked for, except any that an order of spins or orbitals brings, so the crystal may be unstable against one.", "The hull is built from a list of measured and predicted phases of these elements, in the same method. Most of those were relaxed by a learned potential and then loosely by DFT, which in a few left the potential's cell as it was.", "The energies of the metals with a U, and of O₂, F₂ and Cl₂, each have a shift that is fitted to measured formation enthalpies.", "In our tests on fluorides of Cr and Co, the method favoured the metal's higher valence by about 0.2 eV per metal atom, which bears on the energy above the hull.", "The formation energy is relative to bcc Na, Fe's fitted energy, Cl₂'s fitted energy and F₂'s fitted energy.", "Our list of phases has no other structure of this formula, so none was compared.", "Its gap is called direct or indirect in the zone of the magnetic cell, which is twice as large as the crystal's primitive cell and folds its bands.", "In our tests on five chlorides and bromides, the gap in r²SCAN with a U was up to 1.5 eV too narrow. We have tested no fluoride, whose gap may be several eV too narrow.", "r²SCAN+U can choose the wrong magnetic order, or give one to a crystal that really has none."], "structure": {"cell": {"a": 6.109, "b": 9.441, "c": 5.289, "beta": 107.73}, "sites": [["Na", "4g", 0, 0.2845, 0], ["Fe", "2c", 0, 0, 0.5], ["Cl", "4i", 0.3217, 0, 0.2938], ["F", "8j", 0.1484, 0.1425, 0.7481]], "relaxed_in": "r²SCAN+U (U = 2.5 eV on Fe)", "before_relaxation": {"source": "a calculated one, made by putting other elements into a structure from the Materials Project or the Crystallography Open Database and relaxing it with the learned potential PET-OMat", "space_group": "C2/m", "cell": {"a": 6.285, "b": 9.623, "c": 5.344, "beta": 108.47}, "sites": [["Na", "4g", 0, 0.2851, 0], ["Fe", "2c", 0, 0, 0.5], ["Cl", "4i", 0.3154, 0, 0.306], ["F", "8j", 0.1461, 0.1414, 0.7509]]}}, "values": {"formation_energy_eV_per_atom": -2.202, "energy_above_hull_meV_per_atom": 123, "band_gap_eV": 1.4, "gap_is_direct": true, "least_direct_gap_eV": 1.4, "density_g_per_cm3": 2.84, "volume_Å3_per_atom": 16.14, "magnetic_order": "antiferromagnetic", "kind_of_order_is_decided_in_this_method": true, "net_moment_μB_per_formula_unit": 0.0, "dimensions_of_bonding": 3, "is_polar": false, "nearest_neighbours_Å": {"Fe–F": 1.91, "Na–F": 2.26, "Fe–Cl": 2.52}, "neighbours": {"Na": "4 F at 2.26 Å and 2 Cl at 2.96 Å [NaF₄Cl₂ octahedron, angles 70 to 108°; 2 more Cl at 3.41 Å]", "Fe": "4 F at 1.91 Å and 2 Cl at 2.52 Å [FeF₄Cl₂ octahedron]", "Cl": "1 Fe at 2.52 Å, 1 Cl at 2.57 Å (Fe–Cl–Cl 102°) and 2 Na at 2.96 Å", "F": "1 Fe at 1.91 Å and 2 Na at 2.26 Å"}, "shortest_distances_of_other_pairs_Å": {"Na–Na": 3.12, "Na–Fe": 3.77}, "lowest_mixture_of_other_formulas": [{"formula": "NaFeF4", "space_group": "P2_1/c", "share_of_atoms": 0.667, "formation_energy_eV_per_atom": -2.792, "structure_is_from": "the Materials Project"}, {"formula": "NaCl", "space_group": "Fm-3m", "share_of_atoms": 0.222, "formation_energy_eV_per_atom": -2.086, "structure_is_from": "the Materials Project"}, {"formula": "Cl2", "share_of_atoms": 0.111}], "energy_above_that_mixture_meV_per_atom": 123}, "notes_on_the_results": {"notes": ["Through its 2 Cl and 4 F, Na shares edges with 3 Na, and corners with 6 Fe. Through its 2 Cl and 4 F, Fe shares corners with 12 Na.", "Occupations of the d shells' natural orbitals, out of 1 for each spin, with U = 2.5 eV on Fe: Fe, majority 1.00 × 2, 0.99 × 3 and minority 0.23, 0.22, 0.10, 0.08, 0.07."]}, "run_times": {"relaxation_and_ground_state": ["r²SCAN+U single point, 11 runs: from 10 s (9 atoms, 60 k-points, spin-polarised, light settings) to 28 s (18 atoms, 32 k-points, spin-polarised, light settings) on 4 vCPUs (Intel Xeon), summing to 3.3 min.", "r²SCAN+U single point, 7 runs (spin-polarised): from 11 s (18 atoms, 32 k-points, light settings) to 21 s (18 atoms, 135 k-points) on 16 vCPUs (Intel Xeon), summing to 91 s.", "r²SCAN+U relaxation, 2 runs (9 atoms, spin-polarised, 6 steps): 12 s (135 k-points) and 17 s (80 k-points) on 16 vCPUs (Intel Xeon).", "r²SCAN+U search for the lowest filling of the orbitals (9 atoms, 3×3×3 k-mesh, spin-polarised, light settings): 38 s on 4 vCPUs (Intel Xeon).", "r²SCAN+U single point with band energies, 2 runs (18 atoms, 135 k-points, spin-polarised): 26 s (bands at 52 k-points) and 35 s (bands at 77 k-points) on 16 vCPUs (Intel Xeon).", "Together these used 64 vCPU-minutes."]}}